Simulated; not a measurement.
{"formula": "RbIO4", "space_group": "I4_1/a", "property": "point defect", "of": {"defect": "Ca on Rb's site"}, "method": {"name": "r²SCAN supercell at one k-point, searched from several starting structures in PBEsol, corrected for its size, and set against HSE06's band edges", "program": "VASP 6.6.1, with our DFT code for the band edges and the permittivity, and pydefect 0.10.1 for the correction"}, "notes": ["Charges from +1 to −1 were calculated, in a supercell of 60 atoms whose images lie 11.4 Å apart. There, at one mean-value k-point, away from Γ, VASP relaxed ten defect structures with PBEsol, and then, with r²SCAN, the best at each charge that the defect held. A relaxation stops, often at its first step in the second functional, once it is predicted to gain under 4 meV more in the first or 8 meV in the second, and that gain is counted. One that runs out of steps may have up to 50 meV left. The size correction (after Kumagai and Oba) uses a static permittivity of 4.9 to 5.6 by axis.", "The remaining notes are on the crystal's structure and ground state.", "The gap in r²SCAN is typically 20 to 30% too narrow, by our tests."], "caution": "Some of these results are doubtful; see the notes after them.", "values": {"host_band_gap_eV": 4.57, "stable_charges": [1, 0], "further_charges_may_be_stable": true, "transition_levels": [{"charges": "+1/0", "above_valence_band_eV": null, "below_conduction_band_eV": null}], "formation_energy_with_fermi_level_at_valence_band_top_eV": {"+1": -2.1, "0": null}, "formation_energy_with_fermi_level_in_mid_gap_eV": 0.19, "growth_for_these_energies": {"chemical_potentials_from_elements_at_0_K_eV": {"Ca": -7.46, "Rb": -3.73}, "in_equilibrium_with": ["the phases into which the crystal would decompose, in its place", "solid RbIO₃ from the Materials Project", "solid Ca₅I₂O₁₂ (structure by analogy)", "solid Ca(IO₃)₂ from the Materials Project"]}, "unpaired_electrons": {"+1": 0, "0": 1}}, "structure": {"origin_choice": 2, "cell": {"a": 5.954, "c": 12.894}, "sites": [["Rb", "4a", 0, 0.25, 0.125], ["I", "4b", 0, 0.25, 0.625], ["O", "16f", 0.1263, 0.0386, 0.7027]], "relaxed_in": "r²SCAN", "starting_structure": "a measured one from the Crystallography Open Database"}, "ground_state": {"method": "r²SCAN", "program": "our DFT code", "energy_above_hull_meV_per_atom": 93, "magnetic_order": "none"}, "notes_on_the_results": {"notes": ["Aligned by the mean electrostatic potential, HSE06's valence-band top lies 0.85 eV below r²SCAN's, and its conduction-band bottom 0.45 eV above r²SCAN's, whose gap is 3.27 eV with the supercell's settings. These values leave out spin–orbit coupling, which hardly changes the ground state's gap. Unless it is said below, a deep level stays put while those edges move, so its depth changes by that edge's shift.", "It isn't known whether the defect can turn negative.", "At a charge of +1, it has 8 O at 2.56 to 2.60 Å, where Rb had 8 O at 2.91 to 2.98 Å. At a charge of 0 the defect has the localised electron. 29% of its orbital is on one O, with 43% in all on three more O and 22% on one I nearby. The first O's bond to I, of 1.77 Å, lengthens by 0.09 Å, and its 2 bonds to Rb, of 2.90 to 3.20 Å, shorten by between 0.00 and 0.39 Å. The O moves 0.44 Å relative to those neighbours.", "By these energies the crystal can't form from I₂ and O₂ at 1000 K and 1 bar (−1.06 eV for I and −1.10 eV for O), so, of the growths that its competing phases allow, the one that needs the least of those gases is taken, whether or not it is the best. These energies put the crystal 88 meV per atom above its competing phases of other formulas, so it is taken as level with them, which narrows the chemical potentials' range or fixes them.", "The following capture's numbers are only for information, and aren't settled, since the energy of one of its two charges isn't. At a charge of 0 the defect can capture a hole from the valence-band top, which frees 3.03 eV. The atoms then move, by 5.2 amu^½ Å in mass-weighted distance, and give 1.50 eV to phonons, so the emission peaks at 1.53 eV. Of that relaxation, 0.24 eV is the correction for the cell's size, mostly for the ions' polarisation beyond it. The motion and its forces are only those within the cell. By the forces that set off that motion, the phonons' mean energy is 49 meV, and so the Huang–Rhys factor is 30. That makes the band 0.64 eV wide at half its height in the cold, and 0.74 eV at 300 K. The two states' parabolas cross 0.39 eV up, which is the classical barrier to capture without light. Any error in HSE06's gap passes into these energies.", "At a charge of −1 the extra electrons spread widely from each of the search's usual starting structures that settled in PBEsol, whose conduction band lies too low. So four distorted starting structures were relaxed again at a k-point where that band lies 0.33 eV higher. None gave a settled structure with those electrons localised in the gap. A DX centre isn't ruled out.", "At a charge of 0 the electron is loosely trapped. In our tests such ones came out up to 1.1 eV deeper than in HSE06, so that charge's energy and levels aren't settled.", "These numbers aren't settled, and are only for information. With the Fermi level at the valence-band top, the formation energy came out at 0.93 eV at a charge of 0. A localised carrier's energy is from an orbital of the distorted cell without it, and moves with its band edge from r²SCAN to HSE06. Counted from the valence-band top, the runs put the level (+1/0) at 3.03 eV.", "With the Fermi level less than 2.10 eV above the valence-band top its energy is below zero, so it would form until it had pushed the Fermi level back. No growth is in equilibrium with so unstable a crystal. Its own atoms' chemical potentials are on average 0.09 eV higher than those that are used, and one element's may be many times that, which would shift the formation energies, but not the levels.", "Only the nearest neighbours are listed, so longer bonds may be left out. HSE06 often makes so wide a gap too narrow, by a few tenths of an eV or, in the widest, by over 2 eV, so levels may lie further from one edge or both than is given, and one just inside the true gap may be missed. The edges' error also passes into the formation energies of charged states, and of those with a shallow or localised carrier."], "on_the_method": {"known_error": "Twenty donors' levels were 0.15 eV from measured ones on average, but the seven deeper than 0.1 eV were 0.4 off and the worst 1.4; formation energies were 0.5 eV off for Schottky and Frenkel pairs, nearly all in halides, and a like calculation of neutral oxygen vacancies was 0.8 eV off."}}, "run_times": {"this_property": ["Our DFT code, r²SCAN single point (12 atoms, 36 k-points): 10 s on 4 vCPUs (Intel Xeon).", "Our DFT code, HSE06 single point with band energies (12 atoms, 32 k-points, bands at 1 k-point): 41 s on 16 vCPUs (Intel Xeon).", "Our DFT code, r²SCAN single point with band energies (12 atoms, 75 k-points, bands at 4 k-points): 18 s on 4 vCPUs (Intel Xeon).", "Our DFT code, r²SCAN DFPT Γ-point phonons, permittivity and Born charges with their ground state (12 atoms, 36 k-points, further k-points of its own for the field's response): 31 s on 16 vCPUs (Intel Xeon).", "pydefect, finite-size charge corrections, 15 runs: 2 s each on 4 vCPUs, summing to 30 s.", "Its runs, timed or not, include those on the perfect crystal, and any on an element, but not those behind its hull of competing phases."]}}